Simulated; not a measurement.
{"formula": "Zr6In2S", "space_group": "Fm-3m", "property": "band gap", "method": {"name": "HSE06, without phonons or spin–orbit coupling, but for the values that name the coupling", "program": "dft", "known_error": "In our tests on 27 semiconductors to which it gave under 1 eV, HSE06 missed the measured gap by 0.2 eV on average."}, "notes": ["HSE06's band edges were sought on its k-mesh, at points where the ground state's bands lie at or near their edges, and where its own levels pointed to a narrower gap. So a place that symmetry doesn't fix is usually taken from those bands, and is only rough.", "The change that spin–orbit coupling makes to the gap is from HSE06 made self-consistent with it.", "Coordinates of k are in the reciprocal axes of the conventional cell."], "structure": {"cell": {"a": 9.305}, "sites": [["Zr", "24e", 0.2671, 0, 0], ["In", "8c", 0.25, 0.25, 0.25], ["S", "4a", 0, 0, 0]], "relaxed_in": "r²SCAN", "starting_structure": "a calculated one from the Alexandria database"}, "values": {"band_gap_eV": 0.13, "gap_type": "indirect", "valence_top_at": "X", "conduction_bottom_at": "near k = (1, 0.18, 0.18)", "least_direct_gap_eV": 0.2, "least_direct_gap_at": "near k = (1, 0.15, 0.15)", "band_gap_with_spin_orbit_eV": 0.13, "least_direct_gap_with_spin_orbit_eV": 0.2}, "ground_state": {"method": "r²SCAN", "program": "dft", "energy_above_hull_meV_per_atom": 76, "band_gap_eV": 0.09, "magnetic_order": "none"}, "notes_on_the_results": {"notes": ["At their nearest, the two edges' k-points lie 0.17 Å⁻¹ apart."]}, "run_times": {"this_property": ["HSE06 single point with band energies, 3 runs (9 atoms, 4×4×4 k-mesh): from 11 s (bands at 2 k-points) to 23 s (bands at 15 k-points) on 16 vCPUs (AMD EPYC), summing to 47 s.", "r²SCAN+SOC single point with band energies (9 atoms, 4×4×4 k-mesh, with a search for the band edges over many further k-points): 6 s on 16 vCPUs (AMD EPYC).", "HSE06+SOC single point with band energies, 3 runs (9 atoms, 4×4×4 k-mesh): from 2.0 min (bands at 3 k-points) to 3.6 min (bands at 14 k-points) on 16 vCPUs (AMD EPYC), summing to 8.0 min.", "Together these used 2.4 vCPU-hours."]}}